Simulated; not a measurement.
{"formula": "Rb3Mg2PaO6", "space_group": "C2/m", "property": "refractive index and optical absorption", "method": {"name": "r²SCAN by independent particles, moved to HSE06's gap, without excitons, local fields, phonons or spin–orbit coupling", "program": "dft", "known_error": "In our tests on 54 crystals with direct gaps over 1.2 eV, it missed the refractive index measured below the gap by 3% on average, while Abbe numbers were about a quarter too high, and absorption near the edge was often only half the measured."}, "notes": ["If p, d or f levels of Pa form a band edge, spin–orbit coupling mixes them, which can brighten a weak or forbidden transition, though not one that parity forbids, and can shrink the spread between polarisations. r²SCAN misplaces the f levels of Pa, so the transitions from or to them are unreliable.", "The onsets share the error of HSE06's gap. In our three tests on gaps that end in an empty f level, HSE06 without spin–orbit coupling lay 0 to 1.1 eV above the measured optical gap.", "Coordinates of k are in the reciprocal axes of the conventional cell.", "The remaining notes are on the crystal's structure and ground state.", "Few compounds of Pa have been made, so a missing competing phase is likelier than usual.", "Where empty 5f levels set the gap, that in r²SCAN can be far narrower than a hybrid functional's, and we haven't tested it against measurement.", "With spin–orbit coupling a gap in r²SCAN is usually too narrow, so it needn't be nearer the real one than the gap without."], "caution": "Some of these results are doubtful; see the notes after them.", "structure": {"cell": {"a": 5.726, "b": 9.944, "c": 6.719, "beta": 106.35}, "sites": [["Rb", "2a", 0, 0, 0], ["Rb", "4g", 0, 0.3271, 0], ["Mg", "4h", 0, 0.1667, 0.5], ["Pa", "2d", 0, 0.5, 0.5], ["O", "4i", 0.226, 0, 0.673], ["O", "8j", 0.2234, 0.3342, 0.6708]], "relaxed_in": "r²SCAN", "starting_structure": "a guess, made by putting other elements into a structure that a learned potential had relaxed, and scaling its cell"}, "values": {"refractive_index_at_long_wavelengths": 1.8, "electronic_permittivity": 3.25, "refractive_index_at_589_nm": 1.83, "refractive_index_at_589_nm_by_polarisation": {"perpendicular to the ab plane": 1.8, "along b": 1.84, "along a": 1.84}, "birefringence_at_long_wavelengths": 0.034, "birefringence_at_589_nm": 0.036, "abbe_number": 48, "onset_of_direct_absorption_at_1_per_μm_eV": 5.42, "onset_above_band_gap_eV": 0.39, "onset_of_direct_absorption_at_10_per_μm_eV": 6.33, "direct_absorption_at_589_nm_per_μm": 0, "efficiency_of_an_ideal_solar_cell_0.5_μm_thick_by_direct_absorption_percent": 0.0}, "ground_state": {"method": "r²SCAN", "program": "dft", "energy_above_hull_meV_per_atom": 126, "magnetic_order": "none"}, "notes_on_the_results": {"notes": ["Every transition is moved up by 1.46 eV, which makes the least direct gap 5.16 eV, as in HSE06. The band gap in HSE06 is 5.04 eV, and without phonons nothing is absorbed between the two.", "The transition across r²SCAN's least direct gap, at the zone-boundary point k = (0.5, 0.5, 0), is forbidden or nearly so: its Kane energy 2|p|²/m is under 0.01 eV. No transition at that point up to 3.0 eV higher has a mean Kane energy of 1 eV.", "Some polarisation reaches 1 per μm at 5.29 eV, and at 5.80 eV all of them do, a spread of 0.51 eV. The first polarisation lies at 11° from a and the last nearly perpendicular to the ab plane, 84° apart. In between, the strongest absorption falls back to 1.0 per μm, at 5.38 eV.", "Up to 12 eV, the mean ε₂, smoothed by 0.1 eV, has peaks of 2.3 at 6.8 eV, 3.8 at 8.3 eV and 4.4 at 10.4 eV.", "Spin–orbit coupling, which is left out, narrows the least direct gap by 0.17 eV, and may move the onsets by as much."]}, "run_times": {"this_property": ["HSE06 single point with band energies (12 atoms, 30 k-points, bands at 6 k-points): 56 s on 16 vCPUs (Intel Xeon).", "r²SCAN single point with independent-particle optics (12 atoms, 100 k-points, 99 bands, k·p interpolation between the k-points): 84 s on 4 vCPUs (Intel Xeon).", "r²SCAN single point with independent-particle optics (12 atoms, 100 k-points, 1 k-point for the optics, 35 empty bands): 31 s on 4 vCPUs (Intel Xeon).", "Together these used 23 vCPU-minutes."]}}